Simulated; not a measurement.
{"reaction": "InCl2(NC4H8) → InCl2 + NC4H8", "what": "Loss of NC4H8 from dichloro(pyrrolidino)indium as a radical, in the gas", "ligands": {"NC4H8": "pyrrolidino"}, "about": "Each species is calculated as one uncharged molecule in vacuum, in its lowest form found, whatever its form in a real solid, liquid or vapour. Molecules are chosen to fill series, and some have never been made.", "series": ["Loss of NC4H8 from MCl2(NC4H8) as a radical, in the gas", "Loss of X from InCl2X as a radical, in the gas"], "method": {"program": "The DFT code, in Gaussian basis sets, with all electrons and scalar relativity (X2C).", "structures": "Shapes, conformers and spins were searched with the learned potential OrbMol-v2. The lowest few of each spin were then relaxed in PBE0-D3(BJ), which also gave the harmonic vibrations. That used x2c-TZVPPall on C and H, and the energies' basis on other atoms.", "energies": "Single points on those structures, each with a search for lower electronic states, in x2c-TZVPPall (quadruple zeta from K on) with added diffuse functions, and with no counterpoise correction. Open shells are unrestricted, and so is a singlet where that lowers it. Each species has the spin that is lowest in ωB97M-V, which is the main method. ωB97M(2) is a double hybrid.", "CCSD(T)": "On restricted Hartree–Fock orbitals, in x2c-TZVPPall, plus MP2's change on going to x2c-QZVPPall with added diffuse functions. Hf to Hg instead have cc-pwCVTZ-PP and cc-pwCVQZ-PP, with core potentials. The valence is correlated, with any shells just under it, and the rest is frozen. It isn't extrapolated to a complete basis.", "thermal_terms": "An ideal gas at 1 bar, of rigid rotors with PBE0-D3(BJ)'s unscaled harmonic vibrations. The entropy of modes under about 100 cm⁻¹ is damped by Grimme's formula. Only one conformer counts, so entropies and free energies of floppy molecules are rough. All the methods share these terms, and the spin–orbit shift.", "charges_and_bond_orders": "Intrinsic charges and spin populations come from the DFT code's own form of intrinsic atomic orbitals, and bond orders are Wiberg–Mayer indices in similar orbitals.", "spin_orbit_coupling": "Its shift is that of self-consistent two-component PBE0, in a triple-zeta basis with spin–orbit core potentials on heavy atoms. A light degenerate radical has its first-order lowering instead, and a free F, Cl or Br atom has its hydride's shift plus that lowering (an atom's from the DFT code's built-in PBE atom)."}, "check_against_measurements": "This reaction counts as unchecked, as the check had too few cases like it. On 36 measured main-group bond enthalpies (nearly all to H, halogens or alkyls, and none of them to Ga or In), ωB97M-V is off by a mean of 10 kJ/mol (3.1%), and passes the marks that were set beforehand.", "check_of_the_search": "Of 139 random reactions that were searched again, with 2.5 times the effort and other random starts, 0 of 263 species and 2 of 32 saddles came out over 4 kJ/mol lower. The largest fall in a barrier was 41 kJ/mol (13%). The reaction enthalpies moved by a mean of 0.1 kJ/mol (0.04%). That leaves out 1 whose repeat hadn't ended.", "products_less_reactants": {"enthalpy_at_298_K_kJ_per_mol": {"ωB97M-V": 224.6, "PBE0-D3(BJ)": 207.3, "r²SCAN-D4": 194.4, "ωB97M(2)": 235.0, "CCSD(T)": 232.9}, "agreement": "The 5 values agree on its sign. They span 41 kJ/mol, or 18% of ωB97M-V's.", "its_parts_kJ_per_mol": {"ωB97M-V electronic energy": 235.8, "spin–orbit shift": 0.1, "PBE0-D3(BJ) zero-point energy": -10.3, "heating to 298 K": -1.1}, "PBE0-D3(BJ)_entropy_at_298_K_J_per_mol_K": 176, "ωB97M-V_Gibbs_energy_at_1_bar_kJ_per_mol": {"298 K": 172, "500 K": 133, "700 K": 93}, "D3(BJ)_dispersion's_part_of_PBE0's_value_kJ_per_mol": 11.7}, "the_broken_bond_in_PBE0-D3(BJ)": {"ligand": "NC4H8", "distances_Å": {"In–N": 1.981}, "bond_order": 0.94, "relaxed_force_constant_N_per_m": 279, "ligand's_intrinsic_charge_e": -0.28, "ligand's_Bader_charge_e": -0.45, "electronic_energy_to_part_the_unrelaxed_fragments_kJ_per_mol": 236, "their_relaxation_afterwards_kJ_per_mol": {"the rest": -2, "the ligand": -17}}, "ceilings_on_the_rate": {"method": "A rough ceiling, as no path was searched: the equilibrium constant, times the rate at which the two products would rejoin if every collision of hard spheres 5 Å across did so, and at most kT/h. A barrier to rejoining, a change of spin or the need to line up makes the real rate lower, perhaps by powers of ten. It's the forward rate alone, in the high-pressure limit, so a small molecule at a reactor's pressure can be far slower, and a surface far faster. The rates aren't checked against measurements, and an error of 10 kJ/mol changes one 8-fold at 300 °C. The methods share their entropies, whose error can be tenfold too, and isn't in the spread.", "200 °C": {"log10_of_the_rate_per_s": {"ωB97M-V": -5.5, "PBE0-D3(BJ)": -3.6, "r²SCAN-D4": -2.2, "ωB97M(2)": -6.7, "CCSD(T)": -6.4}, "spread_across_methods_in_powers_of_ten": 4.5, "in_ωB97M-V": {"set_by": "the products' parting", "ΔH_kJ_per_mol": 223, "log10_of_the_prefactor_of_exp(−ΔH/RT)_per_s": 19.1}}, "300 °C": {"log10_of_the_rate_per_s": {"ωB97M-V": -1.1, "PBE0-D3(BJ)": 0.5, "r²SCAN-D4": 1.7, "ωB97M(2)": -2.0, "CCSD(T)": -1.9}, "spread_across_methods_in_powers_of_ten": 3.7, "in_ωB97M-V": {"set_by": "the products' parting", "ΔH_kJ_per_mol": 222, "log10_of_the_prefactor_of_exp(−ΔH/RT)_per_s": 19.1}}, "400 °C": {"log10_of_the_rate_per_s": {"ωB97M-V": 2.0, "PBE0-D3(BJ)": 3.3, "r²SCAN-D4": 4.3, "ωB97M(2)": 1.2, "CCSD(T)": 1.4}, "spread_across_methods_in_powers_of_ten": 3.2, "in_ωB97M-V": {"set_by": "the products' parting", "ΔH_kJ_per_mol": 220, "log10_of_the_prefactor_of_exp(−ΔH/RT)_per_s": 19.1}}}, "species": [{"species": "InCl2(NC4H8)", "name": "dichloro(pyrrolidino)indium", "formula": "C4H8Cl2InN", "spin": "singlet", "starts_relaxed": {"by the learned potential": 24, "by DFT, until clearly higher": 1}, "in_PBE0-D3(BJ)": {"bonds_to_the_centre": [{"ligand": "Cl", "count": 2, "distances_Å": {"In–Cl": 2.311}, "bond_order": 0.9, "relaxed_force_constant_N_per_m": 214, "ligand's_intrinsic_charge_e": -0.37}, {"ligand": "NC4H8", "count": 1, "distances_Å": {"In–N": 1.981}, "bond_order": 0.94, "relaxed_force_constant_N_per_m": 279, "ligand's_intrinsic_charge_e": -0.28}], "angles_degrees": {"Cl–In–Cl": [118], "Cl–In–N": [121]}, "centre's_charge_e": {"intrinsic": 1.03, "Bader": 1.61}, "dipole_moment_D": 3.27, "highest_filled_level_eV": -6.68, "orbital_gap_eV": 4.7, "zero_point_energy_kJ_per_mol": 317.5, "entropy_at_298_K_J_per_mol_K": 436, "strongest_harmonic_infrared_bands_[cm⁻¹,km/mol]": [[381, 70], [1034, 80], [1081, 47], [1176, 47], [2972, 156]], "atoms_Å": "In 0.000 0.000 0.000; Cl 0.447 1.766 1.422; Cl -2.152 -0.241 -0.805; C 3.625 -1.601 -1.411; C 2.623 -2.406 -2.263; C 1.309 -2.360 -1.469; N 1.455 -1.192 -0.624; C 2.830 -1.184 -0.168; H 4.509 -2.182 -1.145; H 3.963 -0.718 -1.953; H 2.949 -3.433 -2.428; H 2.492 -1.942 -3.241; H 1.207 -3.274 -0.867; H 0.425 -2.286 -2.106; H 2.985 -1.918 0.637; H 3.119 -0.205 0.220"}}, {"species": "InCl2", "name": "indium dichloride", "formula": "Cl2In", "spin": "doublet", "⟨S²⟩_in_ωB97M-V": 0.755, "starts_relaxed": {"by the learned potential": 8, "by DFT, until clearly higher": 3}, "in_PBE0-D3(BJ)": {"bonds_to_the_centre": [{"ligand": "Cl", "count": 2, "distances_Å": {"In–Cl": 2.352}, "bond_order": 0.95, "relaxed_force_constant_N_per_m": 178, "ligand's_intrinsic_charge_e": -0.36}], "angles_degrees": {"Cl–In–Cl": [119]}, "centre's_charge_e": {"intrinsic": 0.72, "Bader": 1.12}, "centre's_intrinsic_spin_population": 0.67, "dipole_moment_D": 2.57, "highest_filled_level_eV": -7.11, "orbital_gap_eV": 2.65, "zero_point_energy_kJ_per_mol": 4.5, "entropy_at_298_K_J_per_mol_K": 312, "strongest_harmonic_infrared_bands_[cm⁻¹,km/mol]": [[320, 19], [349, 82]], "atoms_Å": "In 0.000 0.000 0.000; Cl -2.211 -0.617 0.513; Cl 1.285 -1.389 -1.397"}}, {"species": "NC4H8", "name": "the neutral radical of the pyrrolidino ligand", "formula": "C4H8N", "smiles": "C1CC[N]C1", "spin": "doublet", "⟨S²⟩_in_ωB97M-V": 0.754}], "run_times": ["search over shapes, conformers and spins, with the learned potential OrbMol-v2, 3 runs (3 to 16 atoms): 12 to 72 s each on 4 vCPUs (AMD EPYC).", "PBE0-D3(BJ) relaxations and vibrations, in the DFT code (16 atoms): 281 s on 8 vCPUs (AMD EPYC).", "single points in four functionals, with PBE0's charges and bond orders, in the DFT code (16 atoms): 151 s on 8 vCPUs (AMD EPYC).", "PBE0-D3(BJ) relaxations and vibrations, in the DFT code, 2 runs (3 to 13 atoms): 39 to 102 s each on 4 vCPUs (AMD EPYC).", "single points in four functionals, with PBE0's charges and bond orders, in the DFT code, 2 runs (3 to 13 atoms): 43 to 62 s each on 4 vCPUs (AMD EPYC).", "PBE0 single points without and with spin–orbit coupling, in the DFT code (16 atoms): 18 s on 8 vCPUs (AMD EPYC).", "CCSD(T) in a triple-zeta basis, and MP2 in a quadruple-zeta one, in the DFT code, 2 runs (13 to 16 atoms): 80 to 392 s each on 16 vCPUs (AMD EPYC).", "PBE0 single points without and with spin–orbit coupling, in the DFT code, 2 runs (3 to 13 atoms): 23 to 30 s each on 4 vCPUs (AMD EPYC).", "CCSD(T) in a triple-zeta basis, and MP2 in a quadruple-zeta one, in the DFT code (3 atoms): 14 s on 8 vCPUs (AMD EPYC).", "PBE0-D3(BJ) single points of the two unrelaxed fragments, in the DFT code (13 atoms): 10 s on 4 vCPUs (AMD EPYC)."]}